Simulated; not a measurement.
{"material": "amorphous Hf₇₆Ta₁₇Zr₇ oxide", "family": "amorphous high-κ oxides", "design": {"base": "Hf", "second": "Zr", "second_percent": 7, "third": "Ta", "third_percent": 17, "fourth": null, "fourth_percent": 0, "nitrogen": 0}, "nominal_atomic_percent": {"Hf": 24.64, "O": 67.59, "Ta": 5.51, "Zr": 2.27}, "method": "One cell of this glass, which learned potentials quenched from the melt and DFT then relaxed. One cell's values scatter about the glass's. Springs kept the hot anions from pairing. So fast a quench leaves more disorder than a real glass has, and the composition may really crystallise or unmix. VASP then calculated the cells in r²SCAN+rVV10 at one k-point, without spin. A cell counts as relaxed if no force is over 0.15 eV/Å. A learned potential proposes how the ions follow a strain or a field, and directions in which it slides are pinned. That can leave one cell's modulus a fifth too high. The moduli are Voigt's averages, an upper bound. Neighbours are counted within 1.32 times the cation's usual distance to its three nearest anions, and their means are over the cations. The mean bond length averages each kind of bond's median. The formation energy is from the elements' crystals and molecules, whose runs had their own cutoff and k-meshes, with no correction. The electrons' responses are plain r²SCAN's. The spectrum is of independent electrons on a finer mesh, with the empty bands raised by HSE06's shift. Tauc's line is fitted where α is 30,000 to 200,000 per cm, and no gap is given where it ends well below the cells' lowest transitions. The index is at 633 nm, from ε∞ in a finite field, with that spectrum's dispersion.", "check_against_measurements": {"summary": "Against measurements on dense films and bulk glasses of oxides and oxynitrides, this method's mean error, and its root-mean-square error in a change, were: density 1% low and 5% (45 cases); Young's modulus 18% low and 21% (29 cases); index 1% high and 3% (34 cases); dielectric constant κ 3% low and 37% (76 cases); Tauc gap 13% low and 23% (31 cases, and 1 with no value). Over amorphous materials of all sorts, they were 1% high and 2% for 50 bond lengths, and 1% high and 13% for 53 coordination numbers. No formation energy or thermal conductivity was compared.", "properties": {"density": {"bar": "met", "least_change_taken_as_resolved": "12%"}, "Young's modulus": {"bar": "missed, with an error in a change of 21% (23% among films), against a bar of 11% and 64% for predicting no change", "least_change_taken_as_resolved": "26%"}, "refractive index": {"bar": "missed, with an error in a change of 4.1% among films, against a bar of 3.5% and 19% for predicting no change", "least_change_taken_as_resolved": "7%"}, "dielectric constant κ": {"bar": "missed, with an error in a change of 37% (45% among films), against a bar of 15% and 90% for predicting no change", "least_change_taken_as_resolved": "57%"}, "Tauc gap": {"bar": "missed, with an error in a change of 23%, against a bar of 9% and 39% for predicting no change", "least_change_taken_as_resolved": "26%"}, "mean bond length": {"bar": "missed, with an error in a change of 2.7% among films, against a bar of 2% and 22% for predicting no change", "least_change_taken_as_resolved": "4%"}, "mean coordination number": {"bar": "missed, with an error in a change of 13% (15% among films), against a bar of 10% and 69% for predicting no change", "least_change_taken_as_resolved": "17%"}}}, "atoms_in_the_cell": {"Hf": 25, "O": 69, "Ta": 6, "Zr": 2}, "density_g_per_cm3": 9.11, "mean_coordination": 6.364, "mean_bond_length_angstrom": 2.092, "formation_energy_ev_per_atom": -3.585, "static_dielectric_constant": 23.224, "refractive_index": 2.128, "tauc_gap_ev": 5.061, "electronic_dielectric_constant": 4.385, "hse06_gap_between_levels_at_gamma_ev": 5.079, "failures": ["It gave no elastic constants. They came out unstable, which this method's noise can cause."], "structure_from_the_learned_potential": {"cubic_cell_side_angstrom": 10.776, "positions_angstrom": {"Hf": [[5.772, 10.349, 10.464], [8.261, 5.421, 3.297], [7.62, 4.391, 9.185], [0.354, 5.8, 5.912], [8.065, 3.393, 6.12], [5.42, 7.895, 2.077], [0.072, 4.969, 1.006], [10.768, 7.308, 8.915], [10.503, 2.589, 9.465], [5.342, 4.259, 0.667], [2.36, 2.636, 6.563], [1.212, 0.21, 3.311], [5.705, 7.04, 9.566], [0.62, 10.76, 7.456], [2.495, 5.748, 3.188], [2.686, 4.993, 9.227], [0.243, 3.335, 3.99], [1.94, 8.328, 1.31], [1.509, 8.539, 5.335], [8.973, 8.403, 3.568], [2.949, 8.667, 8.851], [8.512, 7.442, 0.558], [9.144, 10.486, 0.078], [3.494, 2.608, 3.101], [7.957, 6.988, 6.773]], "O": [[4.804, 6.061, 5.814], [9.65, 3.956, 2.412], [3.728, 6.753, 9.08], [6.584, 8.402, 0.173], [1.434, 6.326, 1.524], [6.083, 7.441, 7.415], [0.596, 5.34, 3.831], [5.62, 9.911, 6.015], [2.761, 0.962, 2.094], [7.891, 7.137, 4.823], [4.277, 0.925, 10.455], [9.198, 3.966, 10.529], [9.699, 1.626, 0.323], [7.235, 4.553, 1.788], [4.913, 1.23, 4.315], [9.821, 0.402, 8.809], [10.489, 7.688, 5.055], [0.944, 3.904, 5.889], [1.435, 10.555, 5.58], [6.94, 4.349, 4.461], [5.313, 6.333, 0.734], [0.87, 4.27, 10.027], [6.8, 3.026, 10.517], [9.592, 6.703, 2.321], [3.225, 3.784, 7.844], [7.831, 1.881, 3.262], [1.822, 1.919, 4.343], [3.28, 8.544, 6.662], [10.19, 9.993, 3.914], [1.321, 5.996, 7.893], [1.547, 7.804, 10.089], [7.729, 6.439, 9.589], [5.85, 3.042, 6.296], [1.385, 1.836, 10.413], [6.301, 0.795, 7.967], [10.394, 1.459, 3.082], [7.294, 7.217, 2.442], [7.569, 1.178, 5.922], [9.31, 4.857, 5.149], [1.812, 9.007, 3.381], [9.664, 0.061, 6.318], [9.734, 6.446, 7.399], [2.221, 6.644, 5.056], [3.651, 1.087, 6.883], [0.856, 1.981, 7.763], [3.463, 4.249, 0.155], [8.77, 2.97, 8.052], [7.613, 10.439, 9.55], [7.433, 5.038, 7.197], [7.665, 10.117, 3.864], [5.24, 2.433, 1.991], [9.636, 2.402, 5.239], [0.961, 10.186, 1.16], [3.468, 7.371, 2.313], [3.323, 9.289, 0.234], [4.396, 4.725, 3.208], [8.98, 9.16, 1.606], [5.67, 4.932, 9.438], [10.097, 6.351, 10.605], [0.863, 8.703, 7.553], [9.541, 8.667, 9.934], [1.899, 3.778, 2.497], [3.555, 3.441, 5.06], [5.174, 8.079, 4.133], [8.122, 9.028, 7.268], [4.933, 9.089, 9.072], [7.356, 0.652, 1.001], [5.369, 9.927, 1.788], [2.03, 10.498, 9.045]], "Ta": [[9.029, 0.717, 4.423], [4.98, 8.139, 5.963], [2.495, 0.482, 0.117], [8.133, 0.033, 7.653], [5.159, 4.469, 5.081], [5.386, 1.034, 6.304]], "Zr": [[6.206, 0.662, 2.837], [8.156, 2.696, 1.251]]}}, "structure_relaxed_by_dft": {"cubic_cell_side_angstrom": 10.76, "positions_angstrom": {"Hf": [[5.813, 10.356, 10.415], [8.235, 5.41, 3.299], [7.609, 4.378, 9.176], [0.347, 5.788, 5.91], [8.045, 3.375, 6.112], [5.405, 7.906, 2.056], [0.042, 4.98, 1.033], [10.74, 7.3, 8.897], [10.506, 2.606, 9.446], [5.342, 4.258, 0.676], [2.359, 2.636, 6.549], [1.204, 0.214, 3.294], [5.702, 7.039, 9.543], [0.632, 10.743, 7.444], [2.496, 5.742, 3.178], [2.679, 4.987, 9.225], [0.24, 3.331, 3.986], [1.919, 8.314, 1.297], [1.499, 8.533, 5.312], [8.942, 8.388, 3.573], [2.952, 8.637, 8.824], [8.489, 7.436, 0.548], [9.227, 10.469, 0.119], [3.483, 2.602, 3.084], [7.934, 6.965, 6.776]], "O": [[4.786, 6.064, 5.787], [9.615, 3.939, 2.427], [3.728, 6.739, 9.076], [6.588, 8.402, 0.156], [1.415, 6.328, 1.53], [6.06, 7.426, 7.406], [0.588, 5.335, 3.816], [5.614, 9.892, 6.009], [2.746, 0.953, 2.07], [7.869, 7.105, 4.822], [4.287, 0.926, 10.415], [9.176, 3.979, 10.52], [9.709, 1.654, 0.32], [7.207, 4.551, 1.789], [4.905, 1.239, 4.326], [9.844, 0.396, 8.805], [10.46, 7.671, 5.042], [0.94, 3.896, 5.874], [1.434, 10.549, 5.562], [6.926, 4.323, 4.453], [5.321, 6.336, 0.731], [0.866, 4.283, 10.027], [6.79, 3.007, 10.507], [9.568, 6.665, 2.298], [3.222, 3.778, 7.837], [7.811, 1.877, 3.282], [1.825, 1.912, 4.324], [3.269, 8.54, 6.647], [10.174, 9.968, 3.91], [1.325, 5.986, 7.878], [1.55, 7.77, 10.062], [7.725, 6.44, 9.539], [5.831, 3.028, 6.307], [1.411, 1.846, 10.367], [6.285, 0.76, 7.999], [10.367, 1.452, 3.08], [7.278, 7.225, 2.443], [7.549, 1.172, 5.937], [9.293, 4.84, 5.142], [1.8, 9.0, 3.353], [9.648, 0.067, 6.311], [9.712, 6.411, 7.395], [2.215, 6.645, 5.039], [3.629, 1.07, 6.878], [0.854, 1.986, 7.739], [3.457, 4.265, 0.182], [8.754, 2.956, 8.045], [7.67, 10.433, 9.565], [7.407, 5.021, 7.18], [7.646, 10.085, 3.88], [5.228, 2.415, 1.988], [9.622, 2.397, 5.24], [0.893, 10.176, 1.113], [3.458, 7.36, 2.289], [3.295, 9.28, 0.233], [4.401, 4.711, 3.18], [8.976, 9.131, 1.618], [5.669, 4.929, 9.431], [10.073, 6.347, 10.579], [0.85, 8.682, 7.519], [9.539, 8.662, 9.922], [1.883, 3.772, 2.495], [3.527, 3.458, 5.036], [5.143, 8.094, 4.102], [8.12, 8.994, 7.28], [4.926, 9.08, 9.068], [7.389, 0.648, 1.029], [5.363, 9.931, 1.751], [2.033, 10.468, 9.021]], "Ta": [[9.014, 0.709, 4.433], [4.967, 8.117, 5.942], [2.512, 0.479, 0.094], [8.14, 0.027, 7.671], [5.147, 4.451, 5.081], [5.376, 1.024, 6.318]], "Zr": [[6.194, 0.659, 2.838], [8.149, 2.682, 1.254]]}}, "run_times": ["melt and quench on the learned potential PET-MAD-S 1.6 (with VASP's single points, to correct its pressure), 6 runs (98 to 102 atoms): 3,714 to 7,162 s each on 4 vCPUs (AMD EPYC, Intel Xeon).", "r²SCAN+rVV10 relaxation in VASP, 6 runs (98 to 102 atoms): 309 to 627 s each on 16 vCPUs (AMD EPYC, Intel Xeon).", "r²SCAN response to a field in VASP, 4 runs (98 to 102 atoms): 1,405 to 1,991 s each on 16 vCPUs (AMD EPYC).", "r²SCAN+rVV10 force constants in VASP, 4 runs (98 to 102 atoms): 580 to 1,027 s each on 16 vCPUs (AMD EPYC).", "r²SCAN+rVV10 elastic constants in VASP, with no result, 2 runs: 1,242 to 1,286 s each on 16 vCPUs (AMD EPYC).", "HSE06 levels in VASP, 4 runs (98 to 102 atoms): 283 to 346 s each on 16 vCPUs (AMD EPYC, Intel Xeon).", "r²SCAN optical spectrum in VASP, 4 runs (98 to 102 atoms): 587 to 921 s each on 16 vCPUs (AMD EPYC).", "r²SCAN+rVV10 elastic constants in VASP, 4 runs (98 to 102 atoms): 834 to 1,784 s each on 16 vCPUs (AMD EPYC)."]}